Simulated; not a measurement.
{"series": "Ions by the loss of L from AlH2L (L neutral), in the gas", "what_changes": "the ligand L", "about": "These values are gathered from the members' own records, and the series may have further members that aren't given here. A pair of members is compared in the methods that have both. The methods disagree on it if two put it in opposite orders, each by more than any stated margin, and it's otherwise too close to tell if one is within that margin. Signs are counted likewise. A percentage is null where the mean size is within the margin. Agreement between methods doesn't show that they're right.", "quantities": [{"quantity": "the threshold at 0 K of dissociative ionisation, in eV", "methods_and_checks": ["A threshold is the least energy that an electron has to bring for the parts at rest, with no barrier or resonance calculated, and a negative one means that the step gives out energy. Single points in PySCF, in a triple-zeta basis with diffuse functions (quadruple zeta for CCSD(T)), on ωB97X-D3(BJ) structures, with a shared spin–orbit shift and, unless the value is vertical, zero-point energy. A member may never have been made. Each ion has the lowest form that any start reached. Other isomers weren't searched for, and may lie lower. The check that follows covers only the members that are marked as within it. On 16 measured thresholds of dissociative ionisation (of halomethanes, three hydrides and three carbonyls), ωB97M-V is off by a mean of 0.25 eV (2.1%), which passes the limit of 3% that was set beforehand, as do its trends."], "members": [{"member": "e⁻ + AlH2(PH3) → AlH2⁺ + PH3 + 2 e⁻ (L = PH3, phosphine)", "ωB97M-V": 7.46, "PBE0-D3(BJ)": 7.9, "r²SCAN-D4": 7.98, "B2GP-PLYP-D3(BJ)": 7.63, "CCSD(T)": 7.66}, {"member": "e⁻ + AlH2(AsH3) → AlH2⁺ + AsH3 + 2 e⁻ (L = AsH3, arsine)", "ωB97M-V": 7.34, "PBE0-D3(BJ)": 7.75, "r²SCAN-D4": 7.81, "B2GP-PLYP-D3(BJ)": 7.5, "CCSD(T)": 7.52}, {"member": "e⁻ + AlH2(NH3) → AlH2⁺ + NH3 + 2 e⁻ (L = NH3, ammine)", "ωB97M-V": 7.89, "PBE0-D3(BJ)": 8.23, "r²SCAN-D4": 8.32, "B2GP-PLYP-D3(BJ)": 8.01, "CCSD(T)": 8.08}, {"member": "e⁻ + AlH2(NMe3) → AlH2⁺ + NMe3 + 2 e⁻ (L = NMe3, trimethylamine)", "ωB97M-V": 8.1, "PBE0-D3(BJ)": 8.41, "r²SCAN-D4": 8.51, "B2GP-PLYP-D3(BJ)": 8.25, "CCSD(T)": 8.35}, {"member": "e⁻ + AlH2(NEtMe2) → AlH2⁺ + NEtMe2 + 2 e⁻ (L = NEtMe2, ethyldimethylamine)", "ωB97M-V": 8.09, "PBE0-D3(BJ)": 8.41, "r²SCAN-D4": 8.51, "B2GP-PLYP-D3(BJ)": 8.23, "CCSD(T)": 8.32}, {"member": "e⁻ + AlH2(OH2) → AlH2⁺ + H2O + 2 e⁻ (L = OH2, aqua)", "ωB97M-V": 7.55, "PBE0-D3(BJ)": 7.84, "r²SCAN-D4": 7.95, "B2GP-PLYP-D3(BJ)": 7.64, "CCSD(T)": 7.72}], "agreement": {"margin": 0.05, "all methods": {"on_each_member's_sign": {"agree": 6, "disagree": 0}, "on_each_pair's_order": {"agree": 13, "disagree": 1, "too_close_to_tell": 1}}, "PBE0-D3(BJ) against ωB97M-V": {"on_each_member's_sign": {"agree": 6, "disagree": 0}, "on_each_pair's_order": {"agree": 13, "disagree": 1, "too_close_to_tell": 1}, "mean_difference": 0.352, "mean_absolute_difference_as_percent_of_the_mean_size": 4.5, "mean_absolute_difference_in_changes_between_members_as_percent_of_their_mean_size": 17.7}, "r²SCAN-D4 against ωB97M-V": {"on_each_member's_sign": {"agree": 6, "disagree": 0}, "on_each_pair's_order": {"agree": 13, "disagree": 0, "too_close_to_tell": 2}, "mean_difference": 0.442, "mean_absolute_difference_as_percent_of_the_mean_size": 5.7, "mean_absolute_difference_in_changes_between_members_as_percent_of_their_mean_size": 13.1}, "B2GP-PLYP-D3(BJ) against ωB97M-V": {"on_each_member's_sign": {"agree": 6, "disagree": 0}, "on_each_pair's_order": {"agree": 13, "disagree": 0, "too_close_to_tell": 2}, "mean_difference": 0.138, "mean_absolute_difference_as_percent_of_the_mean_size": 1.8, "mean_absolute_difference_in_changes_between_members_as_percent_of_their_mean_size": 8.8}, "CCSD(T) against ωB97M-V": {"on_each_member's_sign": {"agree": 6, "disagree": 0}, "on_each_pair's_order": {"agree": 14, "disagree": 0, "too_close_to_tell": 1}, "mean_difference": 0.203, "mean_absolute_difference_as_percent_of_the_mean_size": 2.6, "mean_absolute_difference_in_changes_between_members_as_percent_of_their_mean_size": 9.3}}}, {"quantity": "the threshold at 0 K of dissociative attachment, with the electron on what remains, in eV", "methods_and_checks": ["A threshold is the least energy that an electron has to bring for the parts at rest, with no barrier or resonance calculated, and a negative one means that the step gives out energy. Single points in PySCF, in a triple-zeta basis with diffuse functions (quadruple zeta for CCSD(T)), on ωB97X-D3(BJ) structures, with a shared spin–orbit shift and, unless the value is vertical, zero-point energy. A member may never have been made. Each ion has the lowest form that any start reached. Other isomers weren't searched for, and may lie lower. Thresholds of attachment aren't checked against measurements."], "members": [{"member": "e⁻ + AlH2(PH3) → AlH2⁻ + PH3 (L = PH3, phosphine)", "ωB97M-V": -0.61, "PBE0-D3(BJ)": -0.31, "r²SCAN-D4": -0.23, "B2GP-PLYP-D3(BJ)": -0.35, "CCSD(T)": -0.55}, {"member": "e⁻ + AlH2(AsH3) → AlH2⁻ + AsH3 (L = AsH3, arsine)", "ωB97M-V": -0.74, "PBE0-D3(BJ)": -0.47, "r²SCAN-D4": -0.41, "B2GP-PLYP-D3(BJ)": -0.48, "CCSD(T)": -0.69}, {"member": "e⁻ + AlH2(NH3) → AlH2⁻ + NH3 (L = NH3, ammine)", "ωB97M-V": -0.19, "PBE0-D3(BJ)": 0.02, "r²SCAN-D4": 0.1, "B2GP-PLYP-D3(BJ)": 0.02, "CCSD(T)": -0.13}, {"member": "e⁻ + AlH2(NMe3) → AlH2⁻ + NMe3 (L = NMe3, trimethylamine)", "ωB97M-V": 0.02, "PBE0-D3(BJ)": 0.2, "r²SCAN-D4": 0.3, "B2GP-PLYP-D3(BJ)": 0.26, "CCSD(T)": 0.13}, {"member": "e⁻ + AlH2(NEtMe2) → AlH2⁻ + NEtMe2 (L = NEtMe2, ethyldimethylamine)", "ωB97M-V": 0.01, "PBE0-D3(BJ)": 0.2, "r²SCAN-D4": 0.29, "B2GP-PLYP-D3(BJ)": 0.24, "CCSD(T)": 0.11}, {"member": "e⁻ + AlH2(OH2) → AlH2⁻ + H2O (L = OH2, aqua)", "ωB97M-V": -0.52, "PBE0-D3(BJ)": -0.37, "r²SCAN-D4": -0.27, "B2GP-PLYP-D3(BJ)": -0.34, "CCSD(T)": -0.5}], "agreement": {"margin": 0.05, "all methods": {"on_each_member's_sign": {"agree": 3, "disagree": 1, "too_close_to_tell": 2}, "on_each_pair's_order": {"agree": 13, "disagree": 1, "too_close_to_tell": 1}}, "PBE0-D3(BJ) against ωB97M-V": {"on_each_member's_sign": {"agree": 3, "disagree": 0, "too_close_to_tell": 3}, "on_each_pair's_order": {"agree": 13, "disagree": 1, "too_close_to_tell": 1}, "mean_difference": 0.217, "mean_absolute_difference_as_percent_of_the_mean_size": 62.2, "mean_absolute_difference_in_changes_between_members_as_percent_of_their_mean_size": 17.4}, "r²SCAN-D4 against ωB97M-V": {"on_each_member's_sign": {"agree": 3, "disagree": 1, "too_close_to_tell": 2}, "on_each_pair's_order": {"agree": 13, "disagree": 0, "too_close_to_tell": 2}, "mean_difference": 0.302, "mean_absolute_difference_as_percent_of_the_mean_size": 86.6, "mean_absolute_difference_in_changes_between_members_as_percent_of_their_mean_size": 13.5}, "B2GP-PLYP-D3(BJ) against ωB97M-V": {"on_each_member's_sign": {"agree": 3, "disagree": 0, "too_close_to_tell": 3}, "on_each_pair's_order": {"agree": 13, "disagree": 0, "too_close_to_tell": 2}, "mean_difference": 0.23, "mean_absolute_difference_as_percent_of_the_mean_size": 66.0, "mean_absolute_difference_in_changes_between_members_as_percent_of_their_mean_size": 9.3}, "CCSD(T) against ωB97M-V": {"on_each_member's_sign": {"agree": 4, "disagree": 0, "too_close_to_tell": 2}, "on_each_pair's_order": {"agree": 13, "disagree": 0, "too_close_to_tell": 2}, "mean_difference": 0.0667, "mean_absolute_difference_as_percent_of_the_mean_size": 19.1, "mean_absolute_difference_in_changes_between_members_as_percent_of_their_mean_size": 10.0}}}]}